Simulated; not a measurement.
{"formula": "C11H9Cl2NO2", "space_group": "P-1", "property": "band gap", "method": {"name": "HSE06, without phonons or spin–orbit coupling, but for the values that name the coupling", "program": "dft", "known_error": ""}, "notes": ["Coordinates of k are in the reciprocal axes of the conventional cell."], "structure": {"cell": {"a": 6.4, "b": 7.38, "c": 11.879, "alpha": 95.75, "beta": 100.51, "gamma": 102.67}, "sites": [["C", "2i", 0.0183, 0.3638, 0.3118], ["C", "2i", 0.0267, 0.7234, 0.5927], ["C", "2i", 0.108, 0.2568, 0.9438], ["C", "2i", 0.1412, 0.0675, 0.9134], ["C", "2i", 0.1559, 0.6576, 0.7832], ["C", "2i", 0.2158, 0.2186, 0.8422], ["C", "2i", 0.2342, 0.8291, 0.5916], ["C", "2i", 0.2376, 0.4692, 0.3096], ["C", "2i", 0.3639, 0.7616, 0.7841], ["C", "2i", 0.4, 0.8475, 0.6882], ["C", "2i", 0.4521, 0.2992, 0.8625], ["H", "2i", 0.0005, 0.9564, 0.8707], ["H", "2i", 0.0551, 0.7204, 0.0788], ["H", "2i", 0.1253, 0.5934, 0.8585], ["H", "2i", 0.1227, 0.2134, 0.7557], ["H", "2i", 0.2146, 0.3477, 0.019], ["H", "2i", 0.2647, 0.897, 0.5176], ["H", "2i", 0.2699, 0.023, 0.968], ["H", "2i", 0.3695, 0.4841, 0.3847], ["H", "2i", 0.4941, 0.7778, 0.8594], ["O", "2i", 0.4152, 0.6937, 0.0499], ["O", "2i", 0.4961, 0.6296, 0.2345], ["N", "2i", 0.2727, 0.5395, 0.2185], ["Cl", "2i", 0.1766, 0.2973, 0.53], ["Cl", "2i", 0.3418, 0.015, 0.31]], "relaxed_in": "r²SCAN+rVV10", "starting_structure": "a measured one from the Crystallography Open Database"}, "values": {"band_gap_eV": 3.85, "gap_type": "direct", "valence_top_at": "zone-boundary point k = (0, 0.5, 0)", "conduction_bottom_at": "zone-boundary point k = (0, 0.5, 0)", "least_direct_gap_eV": 3.85, "band_gap_with_spin_orbit_eV": 3.85}, "ground_state": {"method": "r²SCAN+rVV10", "program": "dft", "energy_above_hull_meV_per_atom": 382, "band_gap_eV": 3.06, "magnetic_order": "none"}, "notes_on_the_results": {"notes": ["Spin–orbit coupling doesn't change the gap in r²SCAN on this structure, and so is taken not to change HSE06's."]}, "run_times": {"this_property": ["HSE06 single point with band energies (50 atoms, 12 k-points, bands at 6 k-points): 24 s on 16 vCPUs (AMD EPYC).", "r²SCAN single point, 2 runs (50 atoms): 7 s (18 k-points) and 12 s (84 k-points) on 16 vCPUs.", "r²SCAN single point with band energies, 2 runs (50 atoms, 18 k-points): 11 s (bands at 15 k-points) and 27 s (bands at 82 k-points) on 16 vCPUs (AMD EPYC).", "r²SCAN+SOC single point with band energies (50 atoms, 18 k-points, with a search for the band edges over many further k-points): 18 s on 16 vCPUs (AMD EPYC).", "Together these used 26 vCPU-minutes.", "Of these, the runs added for a study of the band edges with spin–orbit coupling (methods run: r²SCAN, r²SCAN+SOC) used 20 vCPU-minutes.", "A calculation may also rest on runs that weren't added for it."]}}